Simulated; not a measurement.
{"formula": "Sr7CaCo4Fe4O24", "space_group": "R3m", "property": "band gap", "method": {"name": "HSE06, without phonons or spin–orbit coupling", "program": "dft", "known_error": "In our tests HSE06 and r²SCAN disagreed on which magnets are half-metals, as on Co₂MnSi and Co₂FeSi, and we have no test of one spin's gap against measurement."}, "notes": ["HSE06 exaggerates a metal's splitting of the spins, and can make a half-metal of one that really has no such gap, or no moments.", "The calculation keeps the crystal's symmetry, so it could miss a gap that needs orbitals or charges to order, or atoms to pair.", "The remaining notes are on the crystal's structure and ground state.", "r²SCAN+U can choose the wrong magnetic order, or give one to a crystal that really has none."], "caution": "Some of these results are doubtful; see the notes after them.", "values": {"band_gap_eV": 0.0, "gap_of_one_spin_eV": 0.78, "sizes_of_the_largest_moments_within_atomic_spheres_μB": {"Fe": 3.49, "Co": 2.77, "O": 0.14}}, "structure": {"cell": {"a": 10.824, "c": 13.272}, "sites": [["Sr", "3a", 0, 0, 0], ["Sr", "9b", 0.1679, 0.8321, 0.3357], ["Sr", "9b", 0.1653, 0.8347, 0.8345], ["Ca", "3a", 0, 0, 0.5067], ["Co", "3a", 0, 0, 0.7512], ["Co", "9b", 0.1663, 0.8337, 0.5849], ["Fe", "3a", 0, 0, 0.2527], ["Fe", "9b", 0.1673, 0.8327, 0.0855], ["O", "9b", 0.0839, 0.9161, 0.1688], ["O", "9b", 0.0817, 0.9183, 0.6673], ["O", "9b", 0.2503, 0.7497, 0.5004], ["O", "9b", 0.2503, 0.7497, 0.003], ["O", "18c", 0.0002, 0.2469, 0.5017], ["O", "18c", 0.0833, 0.4162, 0.6687]], "relaxed_in": "r²SCAN+U (U = 2.3 eV on Co and 2.5 eV on Fe)", "starting_structure": "a calculated one from the Materials Project"}, "ground_state": {"method": "r²SCAN+U", "program": "dft", "energy_above_hull_meV_per_atom": 55, "band_gap_eV": 0.0, "magnetic_order": "ferromagnetic", "kind_of_order_is_decided_in_this_method": false}, "notes_on_the_results": {"notes": ["Those differ slightly, which adds to the error of any difference between the runs, and can by itself fail a check.", "It is a half-metal in HSE06: the minority spin has a gap of 0.78 eV, with the Fermi level about 0.6 eV above the gap's lower edge.", "In r²SCAN+U it is a half-metal too.", "The remaining notes are on the crystal's structure and ground state.", "The search of magnetic orders also led to another form, with space group Cm and 11.21 Å³ per atom, which is 4 meV per atom lower.", "The magnetic order is undecided, since the lowest states are too close to rank with confidence.", "The Co and Fe ions lie on a symmetry axis and, by a rough count from the net moment, may have their d level partly filled, and no run started from a Jahn–Teller distortion that alternates from ion to ion. So r²SCAN+U could have missed a gap that needs such a distortion, or an order of the orbitals or charges.", "The crystal comes out as a metal with its U, which suits insulators: a U favours moments, and an order of charges or orbitals that would open a gap can be missed."]}, "run_times": {"this_property": ["HSE06 single point with band energies (40 atoms, 32 k-points, bands at 3 k-points, spin-polarised): 4.3 min on 32 vCPUs (AMD EPYC).", "PBEsol+U single point (40 atoms, 2×2×2 k-mesh, spin-polarised): 6.1 min on 4 vCPUs (AMD EPYC).", "PBEsol+U search for the lowest filling of the orbitals (40 atoms, 2×2×2 k-mesh, spin-polarised, light settings): 9.2 min on 16 vCPUs (AMD EPYC).", "PBEsol+U single point, 5 runs (40 atoms, 2×2×2 k-mesh, spin-polarised): 18 to 79 s each on 4 vCPUs (AMD EPYC), summing to 4.3 min.", "HSE06 single point with band energies (40 atoms, 32 k-points, bands at 3 k-points, spin-polarised): 16 min on 32 vCPUs (AMD EPYC).", "Together these used 14 vCPU-hours."]}}